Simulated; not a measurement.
{"formula": "C5H4N2O4Zn", "space_group": "P2_1/c", "property": "refractive index and optical absorption", "method": {"name": "r²SCAN+rVV10 by independent particles, moved to HSE06's gap, without excitons, local fields, phonons or spin–orbit coupling", "program": "dft", "known_error": "In our tests on 54 crystals with direct gaps over 1.2 eV, it missed the refractive index measured below the gap by 3% on average, while Abbe numbers were about a quarter too high, and absorption near the edge was often only half the measured."}, "notes": ["Local fields would lower the index and the absorption most for light polarised perpendicular to its layers. In our tests on four layered semiconductors, that index less the one within the layers was 0.2 to 0.6 too high, so a large birefringence may be half the real one, and a small one many times too small or of the wrong sign.", "Coordinates of k are in the reciprocal axes of the conventional cell.", "The remaining notes are on the crystal's structure and ground state.", "The gap in r²SCAN+rVV10 is typically 20 to 30% too narrow, by our tests."], "structure": {"cell": {"a": 8.361, "b": 9.301, "c": 8.092, "beta": 93.36}, "sites": [["Zn", "4e", 0.123, 0.2411, 0.3766], ["C", "4e", 0.0233, 0.0185, 0.0925], ["C", "4e", 0.0856, 0.53, 0.0151], ["C", "4e", 0.4087, 0.0642, 0.8044], ["C", "4e", 0.4278, 0.5688, 0.6845], ["C", "4e", 0.4766, 0.2311, 0.4148], ["O", "4e", 0.0066, 0.0748, 0.802], ["O", "4e", 0.0883, 0.1386, 0.1214], ["O", "4e", 0.0977, 0.655, 0.0744], ["O", "4e", 0.2, 0.0485, 0.4805], ["N", "4e", 0.35, 0.3095, 0.3655], ["N", "4e", 0.3876, 0.699, 0.6141], ["H", "4e", 0.2751, 0.7432, 0.5941], ["H", "4e", 0.3297, 0.5192, 0.2564], ["H", "4e", 0.3386, 0.493, 0.7193], ["H", "4e", 0.4725, 0.1264, 0.4711]], "relaxed_in": "r²SCAN+rVV10", "starting_structure": "a measured one from the Crystallography Open Database"}, "values": {"refractive_index_at_long_wavelengths": 1.7, "electronic_permittivity": 2.9, "refractive_index_at_589_nm": 1.73, "refractive_index_at_589_nm_by_polarisation": {"nearly perpendicular to the ab plane": 1.61, "at 3° from a": 1.75, "along b": 1.81}, "birefringence_at_long_wavelengths": 0.187, "birefringence_at_589_nm": 0.201, "abbe_number": 39, "onset_of_direct_absorption_at_1_per_μm_eV": 4.45, "onset_above_band_gap_eV": 0.23, "onset_of_direct_absorption_at_10_per_μm_eV": 5.94, "direct_absorption_at_589_nm_per_μm": 0, "efficiency_of_an_ideal_solar_cell_0.5_μm_thick_by_direct_absorption_percent": 0.0}, "ground_state": {"method": "r²SCAN+rVV10", "program": "dft", "energy_above_hull_meV_per_atom": 146, "magnetic_order": "none"}, "notes_on_the_results": {"notes": ["Every transition is moved up by 0.95 eV, which makes the least direct gap 4.22 eV, as in HSE06. That is also its band gap.", "The transition across r²SCAN+rVV10's least direct gap, at the zone-boundary point k = (0.5, 0, 0), is forbidden or nearly so: its Kane energy 2|p|²/m is under 0.01 eV. The first transition at that point whose mean Kane energy is 1 eV or more lies 1.86 eV higher.", "Some polarisation reaches 1 per μm at 4.38 eV, and at 5.03 eV all of them do, a spread of 0.65 eV. The first polarisation lies at 16° from a and the last along b, 90° apart. In between, the strongest absorption falls back to 0.14 per μm, at 4.66 eV.", "Up to 11 eV, the mean ε₂, smoothed by 0.1 eV, has peaks of 3.0 at 6.6 eV, 3.8 at 7.2 eV, 2.1 at 8.5 eV and 2.5 at 10.0 eV.", "The onsets share the error of HSE06's gap. In our tests on crystals other than halides to which it gave 4 to 6 eV, HSE06 missed 14 measured band gaps by 0.4 eV on average, nearly always too narrow, and 28 edges of absorption by as much, either way."]}, "run_times": {"this_property": ["HSE06 single point with band energies (64 atoms, 8 k-points, bands at 5 k-points): 34 s on 16 vCPUs (AMD EPYC).", "r²SCAN+rVV10 single point with independent-particle optics (64 atoms, 36 k-points, 293 bands, k·p interpolation between the k-points): 54 s on 16 vCPUs (AMD EPYC).", "r²SCAN+rVV10 single point with independent-particle optics (64 atoms, 36 k-points, 1 k-point for the optics, 89 empty bands): 38 s on 16 vCPUs (AMD EPYC).", "Together these used 34 vCPU-minutes."]}}